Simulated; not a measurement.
{"formula": "YCoSn3", "space_group": "Cmmm", "property": "electric field gradients and quadrupole couplings", "method": {"name": "r²SCAN", "program": "dft", "known_error": "In our tests on 74 crystals, none a known magnet or with a U, 83 quadrupole couplings lay typically 10% from the measured ones, but small ones can be far off, and in four salts with nearly degenerate d orbitals Fe's Mössbauer splittings were mostly 1.6 to 3 times too large."}, "notes": ["The gradients are for atoms at rest. Vzz is the tensor's principal value of largest size. A coupling is the size of eQVzz/h, for the isotope's tabulated quadrupole moment Q (Stone, IAEA, INDC(NDS)-0833, 2021). A site's number counts its element's sites in the structure's order.", "Spin–orbit coupling is left out, which can move the gradients at and beside Sn. In our tests it moved some heavy elements' by next to nothing, and Bi's in Bi₂Se₃ by over half.", "The gradients are those of the magnetic state, whose order, uneven filling of the orbitals or slight distortion can give a site a gradient or an asymmetry that the structure's symmetry forbids. Where it makes a site's atoms differ, the largest is given. An NQR line leaves out the hyperfine field of that order, which would split it.", "The remaining notes are on the crystal's structure and ground state.", "r²SCAN puts the magnetic metals Cr, Fe and Co too low in energy beside many of their compounds, so one that has been made can seem unstable, most of all where that element is among its competing phases. r²SCAN puts grey tin, the reference for Sn, about 0.1 eV per atom too far below white tin, the metal (against the real difference in Mehl et al., arXiv:2010.07168). So a metal's formation energy can be about 0.1 eV too high for each Sn atom, as our fit to measured intermetallics also finds, with a wide scatter. That changes its energy above the hull only where elemental Sn is a competing phase."], "caution": "Some of these results are doubtful; see the notes after them.", "values": {"sites": {"Y": {"Vzz_1e21_V_per_m2": 1.96, "asymmetry": 0.53}, "Co": {"Vzz_1e21_V_per_m2": -2.33, "asymmetry": 0.01, "Vzz_axis": "along b (towards a neighbouring Sn)", "isotope": "59Co", "quadrupole_coupling_size_MHz": 23.7, "highest_NQR_line_MHz": 5.08}, "Sn1": {"Vzz_1e21_V_per_m2": 20.1, "asymmetry": 0.27}, "Sn2": {"Vzz_1e21_V_per_m2": 17.9, "asymmetry": 0.36}, "Sn3": {"Vzz_1e21_V_per_m2": 9.95, "asymmetry": 0.48}}}, "structure": {"cell": {"a": 4.441, "b": 23.696, "c": 4.384}, "sites": [["Y", "4i", 0, 0.1682, 0], ["Co", "4j", 0, 0.389, 0.5], ["Sn", "4i", 0, 0.4393, 0], ["Sn", "4j", 0, 0.0613, 0.5], ["Sn", "4j", 0, 0.2873, 0.5]], "relaxed_in": "r²SCAN", "starting_structure": "a calculated one from the Alexandria database"}, "ground_state": {"method": "r²SCAN", "program": "dft", "energy_above_hull_meV_per_atom": 61, "magnetic_order": "antiferromagnetic", "kind_of_order_is_decided_in_this_method": false}, "notes_on_the_results": {"notes": ["At Co, a coarser mesh of k-points changes the gradient by 7%.", "By Löwdin's projections, Co's d orbitals hold 8.11 electrons, and dxy + dx²−y² − (dxz + dyz)/2 − dz² is −0.10, with z along the axis of Vzz. These counts move charge from anions to cations, so they compare only between sites with like neighbours, and to about 0.03 electron. A positive imbalance makes Vzz more positive, but uneven p orbitals, which aren't counted, often outweigh it.", "At Y, Sn1, Sn2 and Sn3, a coarser mesh of k-points may change the gradient by up to a quarter, or by 0.04 × 10²¹ V/m² where it is small.", "The remaining notes are on the crystal's structure and ground state.", "The magnetic order is undecided, since the lowest states are too close to rank with confidence. DFT often gives a metal weak moments that the real one lacks, so this one's may not be real."]}, "run_times": {"this_property": ["r²SCAN single point with electric field gradients, 2 runs (20 atoms, spin-polarised): 86 s (240 k-points) and 88 s (400 k-points) on 16 vCPUs (Intel Xeon).", "r²SCAN single point (20 atoms, 240 k-points, spin-polarised): 92 s on 16 vCPUs (Intel Xeon).", "Together these used 71 vCPU-minutes."]}}